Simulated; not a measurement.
{"formula": "Rb2WCl4F2", "space_group": "C2/m", "property": "band gap", "method": {"name": "HSE06, without phonons or spin–orbit coupling", "program": "dft", "known_error": "In our one test on a magnet of a 4d or 5d metal HSE06's gap was about 2 eV wider than the measured one, and in 44 magnetic insulators of 3d metals it missed by 0.7 eV on average."}, "notes": ["Whether the gap is direct is judged in the zone of the magnetic cell, which is twice as large as the crystal's primitive cell and folds its bands.", "Spin–orbit coupling, which is left out, may change this gap.", "An atomic sphere holds only a third to three quarters of a 4d or 5d ion's spin.", "The remaining notes are on the crystal's structure and ground state.", "The magnetic orders were compared without spin–orbit coupling, which is strong on W, and can change which is lowest.", "r²SCAN+U+rVV10 can choose the wrong magnetic order, or give one to a crystal that really has none."], "caution": "The crystal's structure or ground state is in some doubt; see the notes after the results.", "values": {"band_gap_eV": 1.78, "gap_type": "indirect", "least_direct_gap_eV": 1.86, "band_gap_with_spin_orbit_eV": null, "sizes_of_the_largest_moments_within_atomic_spheres_μB": {"W": 0.85}}, "structure": {"cell": {"a": 11.199, "b": 6.986, "c": 5.584, "beta": 101}, "sites": [["Rb", "4i", 0.3337, 0, 0.6771], ["W", "2a", 0, 0, 0], ["Cl", "8j", 0.0976, 0.2454, 0.8016], ["F", "4i", 0.1388, 0, 0.2683]], "relaxed_in": "r²SCAN+U+rVV10 (U = 3 eV on W)", "starting_structure": "a calculated one from the Alexandria database"}, "ground_state": {"method": "r²SCAN+U+rVV10", "program": "dft", "energy_above_hull_meV_per_atom": 6, "band_gap_eV": 2.0, "band_gap_with_spin_orbit_eV": 1.99, "magnetic_order": "antiferromagnetic"}, "notes_on_the_results": {"notes": ["HSE06 with spin–orbit coupling isn't set up here for magnets. The change that the coupling makes in r²SCAN+U+rVV10 would leave a gap of 1.76 eV, but what it does to this partly filled shell there needn't hold in HSE06.", "The remaining notes are on the crystal's structure and ground state.", "The gap in r²SCAN+U+rVV10 may be too narrow, but a U on Mo or W can also open a gap in a crystal that is really a metal."]}, "run_times": {"this_property": ["HSE06 single point with band energies, 2 runs (18 atoms, 18 k-points, bands at 6 k-points, spin-polarised): 31 to 36 s each on 16 vCPUs (AMD EPYC).", "PBEsol+U single point, 2 runs (18 atoms, 12 k-points, spin-polarised): 11 to 16 s each on 4 vCPUs (Intel Xeon).", "PBEsol+U search for the lowest filling of the orbitals (18 atoms, 12 k-points, spin-polarised, light settings): 4.3 min on 4 vCPUs (Intel Xeon).", "Together these used 37 vCPU-minutes."]}}